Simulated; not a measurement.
{"formula": "Sr2RhIrSi2", "space_group": "P-4m2", "property": "relaxed structure and formation energy", "method": {"name": "r²SCAN+rVV10", "program": "dft", "known_error": "On layered crystals in our tests, it missed measured formation enthalpies by 0.08 eV per atom and volumes by 1.9% on average. Its competing phases and elements may have used any of our builds. Put on one zero, their energies agreed within 0.13 meV per atom in nine of ten, but about one magnetic run in fifty ended in another state."}, "notes": ["A learned potential took the relaxation's first steps, and DFT finished it. No distortion of lower symmetry was looked for, except any that an order of spins or orbitals brings, so the crystal may be unstable against one.", "The values with spin–orbit coupling rest on a further run, with no atom moved. All the others leave it out.", "The hull is built from a list of measured and predicted phases of these elements, in the same method. Most of those were relaxed by a learned potential and then loosely by DFT, which in a few left the potential's cell as it was.", "In our tests the cohesive energies of 22 transition metals missed by 0.4 eV per atom on average, and a compound carries its elements' errors in proportion.", "The states at the Fermi level are averaged over about 0.1 eV.", "Our list of phases has no other structure of this formula, so none was compared."], "caution": "Some of these results are doubtful; see the notes after them.", "structure": {"cell": {"a": 4.077, "c": 8.737}, "sites": [["Sr", "2g", 0, 0.5, 0.3072], ["Rh", "1a", 0, 0, 0], ["Ir", "1b", 0.5, 0.5, 0], ["Si", "2g", 0, 0.5, 0.8597]], "relaxed_in": "r²SCAN+rVV10", "before_relaxation": {"source": "a calculated one from the Open Quantum Materials Database", "space_group": "P-4m2", "cell": {"a": 4.121, "c": 8.475}, "sites": [["Sr", "2g", 0, 0.5, 0.3144], ["Rh", "1a", 0, 0, 0], ["Ir", "1b", 0.5, 0.5, 0], ["Si", "2g", 0, 0.5, 0.8525]]}}, "values": {"formation_energy_eV_per_atom": -0.822, "energy_above_hull_meV_per_atom": 0, "cohesive_energy_eV_per_atom": 5.31, "band_gap_eV": 0.0, "states_at_fermi_level_per_eV_per_atom": 0.43, "unenhanced_sommerfeld_coefficient_mJ_per_K2_per_mol_of_atoms": 1.02, "density_g_per_cm3": 6.02, "volume_Å3_per_atom": 24.2, "magnetic_order": "none", "formation_energy_with_spin_orbit_eV_per_atom": -0.814, "band_gap_with_spin_orbit_eV": 0.0, "states_at_fermi_level_with_spin_orbit_per_eV_per_atom": 0.43, "dimensions_of_bonding": 2, "is_polar": false, "nearest_neighbours_Å": {"Ir–Si": 2.38, "Rh–Si": 2.38, "Sr–Si": 3.23}, "neighbours": {"Sr": "4 Si at 3.23 Å, 2 Rh at 3.37 Å, 2 Ir at 3.37 Å and 4 Sr at 4.08 Å [1 more Si at 3.91 Å]", "Rh": "4 Si at 2.38 Å, 4 Ir at 2.88 Å and 4 Sr at 3.37 Å", "Ir": "4 Si at 2.38 Å, 4 Rh at 2.88 Å and 4 Sr at 3.37 Å", "Si": "2 Rh at 2.38 Å, 2 Ir at 2.38 Å and 4 Sr at 3.23 Å"}, "shortest_distances_of_other_pairs_Å": {"Si–Si": 3.78}, "lowest_mixture_of_other_formulas": [{"formula": "SrIrSi", "space_group": "P4/nmm", "share_of_atoms": 0.5, "formation_energy_eV_per_atom": -0.8, "structure_is_from": "OQMD"}, {"formula": "SrRhSi", "space_group": "P4/nmm", "share_of_atoms": 0.5, "formation_energy_eV_per_atom": -0.832, "structure_is_from": "OQMD"}], "energy_above_that_mixture_meV_per_atom": -6}, "notes_on_the_results": {"notes": ["The strongest bonds, judged by their lengths, form layers, and the shortest contact between those is Sr–Sr at 4.43 Å.", "The formation energy is relative to fcc Sr (ferromagnetic in r²SCAN+rVV10, unlike the real metal; the moments lower that metal by about 8 meV per Sr atom), fcc Rh, fcc Ir and diamond Si.", "The relaxed crystal is itself among the listed phases, one from OQMD.", "No lower state came from starting with parallel or opposed spins.", "The Sr–Sr contact of 4.43 Å isn't counted as a bond, but is at most 5% longer than the bonds in Sr metal, so the crystal's bonding may well be three-dimensional after all."]}, "run_times": {"relaxation_and_ground_state": ["The learned potential PET-MAD, first guess at the structure, which DFT may not use (6 atoms): 10 s on 4 vCPUs (AMD EPYC).", "r²SCAN+rVV10 single point, 9 runs: from 7 s (6 atoms, 216 k-points, light settings) to 43 s (12 atoms, 128 k-points, spin-polarised, light settings) on 4 vCPUs (AMD EPYC), summing to 2.7 min.", "r²SCAN+rVV10 single point, 2 runs (12 atoms, 108 k-points, spin-polarised, light settings): 11 to 24 s each on 16 vCPUs (AMD EPYC).", "r²SCAN+rVV10 relaxation, 2 runs (6 atoms, 294 k-points): 16 s (5 steps) and 24 s (6 steps) on 4 vCPUs (AMD EPYC).", "r²SCAN+rVV10 relaxation (6 atoms, 576 k-points, 7 steps): 20 s on 16 vCPUs (AMD EPYC).", "r²SCAN+rVV10 single point with band energies (6 atoms, 294 k-points, bands at 160 k-points): 7 s on 16 vCPUs (AMD EPYC).", "r²SCAN+rVV10 single point with density of states (6 atoms, 128 k-points, 1,024-point k-mesh for the density of states): 17 s on 4 vCPUs (AMD EPYC).", "r²SCAN+rVV10+SOC single point with density of states (6 atoms, 128 k-points, 1,024-point k-mesh for the density of states): 15 s on 16 vCPUs (AMD EPYC).", "Together these used 36 vCPU-minutes."]}}